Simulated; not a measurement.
{"formula": "CsPbCo2Br8", "space_group": "R-3", "property": "magnetic ground state among collinear orders", "method": {"name": "r²SCAN+U+rVV10 (U = 2.3 eV on Co)", "program": "dft", "known_error": "On oxides and halides with a U in our tests, it told rightly whether a magnet has a net moment or is an antiferromagnet in 158 of 184, missed measured ordered moments by 0.3 μB on average, and gave an order to 10 of 11 that really have none. Its competing phases and elements may have used any of our builds. Put on one zero, their energies agreed within 0.13 meV per atom in nine of ten, but about one magnetic run in fifty ended in another state."}, "notes": ["The moments are spins alone, and a site's is that within a sphere whose radius is about 0.4 of its atom's shortest bond.", "A label such as Br1 counts that element's sites, in the structure's order.", "The values with spin–orbit coupling rest on a further run, with no atom moved and the spins started along c. All the others leave it out.", "Moments that are too large can reverse the polarisation's sign, as they do in iron."], "caution": "Some of these results are doubtful; see the notes after them.", "values": {"magnetic_order": "ferromagnetic", "kind_of_order_is_decided_in_this_method": false, "net_moment_μB_per_formula_unit": 5.32, "magnetisation_T": 0.16, "site_moments_μB": {"Pb": -0.08, "Co": 2.55, "Br1": 0.05}, "spin_polarisation_at_fermi_level_percent": -2, "with_spin_orbit": {"sizes_of_spin_moments_μB": {"Co": 2.54}, "net_spin_moment_μB_per_formula_unit": 5.3}, "without_it_on_the_same_k_points": {"sizes_of_spin_moments_μB": {"Co": 2.55}, "net_spin_moment_μB_per_formula_unit": 5.34}, "list_of_orders": [{"order": "parallel spins", "energy_meV_per_magnetic_atom": 0}, {"order": "spins opposed in all of the Co–Co pairs at 6.22 Å, none at 6.26 Å and none at 6.79 Å", "energy_meV_per_magnetic_atom": 0.5}, {"order": "spins opposed in 2/3 of the Co–Co pairs at 6.22 Å, 2/3 at 6.26 Å and 2/3 at 6.79 Å", "energy_meV_per_magnetic_atom": 2.0}, {"order": "spins opposed in 1/3 of the Co–Co pairs at 6.22 Å, 2/3 at 6.26 Å and 2/3 at 6.79 Å", "energy_meV_per_magnetic_atom": 2.0}]}, "structure": {"cell": {"a": 6.788, "c": 29.12}, "sites": [["Cs", "3a", 0, 0, 0], ["Pb", "3b", 0, 0, 0.5], ["Co", "6c", 0, 0, 0.2504], ["Br", "6c", 0, 0, 0.3312], ["Br", "18f", -0.0157, 0.3416, 0.4425]], "relaxed_in": "r²SCAN+U+rVV10 (U = 2.3 eV on Co)", "starting_structure": "a calculated one from the Alexandria database"}, "ground_state": {"method": "r²SCAN+U+rVV10", "program": "dft", "energy_above_hull_meV_per_atom": 85}, "notes_on_the_results": {"notes": ["By their coarse meshes of k-points, the list's energies can be several meV off.", "The polarisation is averaged over about 0.1 eV, and is negative since it favours the minority spin.", "The magnetic order is undecided, since the lowest states are too close to rank with confidence. One of them has opposed spins and no net moment, and the values are for another.", "No state is clearly lower than this one, of those found from 12 collinear starts. The list's distances and energies, per Co, are from rougher runs with fewer k-points, on the structure relaxed from parallel spins. With the two compared states relaxed and with the full k-points, the best other state (spins opposed in 2/3 of the pairs at 6.22 Å, 2/3 at 6.26 Å and 2/3 at 6.79 Å) lies 0.2 meV per Co lower. That is so slight that parallel spins are shown by convention. The list leaves out further states, from +7.2 up.", "The electrons with a U may settle in several states, and this is the lowest that a search found in this cell.", "The ground state's Fermi level lies about 0.2 eV below a gap of about 2.5 eV, with 1 hole between them for every 12 atoms. The minority spin has a gap of 2.67 eV, with the Fermi level within 0.05 eV of its lower edge.", "The crystal comes out as a metal with its U, which suits insulators: a U favours moments, and an order of charges or orbitals that would open a gap can be missed."]}}